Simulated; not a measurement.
{"series": "A radical breaks one of a surface atom's bonds (the surface: Ge(110), with one F on each top Ge atom; the site: 1; the bond: to *GeF (a chain bond); the atom's end groups: F; the atom's bonds to the solid: 3; the atom that the radical attacks: the reacting one)", "what_changes": "the etchant", "about": "These values are gathered from the members' own records, and the series may have further members that aren't given here. A pair of members is compared in the methods that have both. The methods disagree on it if two put it in opposite orders, each by more than any stated margin, and it's otherwise too close to tell if one is within that margin. Signs are counted likewise. A percentage is null where the mean size is within the margin. Agreement between methods doesn't show that they're right.", "quantities": [{"quantity": "the reaction energy, in eV", "methods_and_checks": [{"for": ["Br"], "about": "Plane-wave PAW DFT on slabs in the DFT code, with no zero-point terms. A learned potential proposed the structures, r²SCAN+rVV10 converged them, and any other method is a single point on those. For five abstractions of H from silanes and germane by H or Br atoms in the gas, whose measured activation energies are 0.03 to 0.22 eV, r²SCAN+rVV10 and HSE06-D3(BJ) gave no barrier, and CCSD(T) on r²SCAN+rVV10's paths was 67% too low, so all missed our mark. The highest step of one atom's removal didn't predict the measured activation energies of eight whole etches of Si and SiO₂, and missed our mark. Three of those, all by halogens or their atoms, had a stage for which no path to a stable product was found, and the other five were off by 0.8 eV on average (about 80%). RPBE has no dispersion term, so can put a state that dispersion binds, as it does a large adsorbed molecule, far too high. The methods' agreement is therefore also counted without it. A value “on a cluster” is a hybrid's on the slab, corrected to the named method on a cluster that is cut from it, and so isn't independent of that hybrid's."}, {"for": ["F", "H"], "about": "Plane-wave PAW DFT on slabs in the DFT code, with no zero-point terms. A learned potential proposed the structures, r²SCAN+rVV10 converged them, and any other method is a single point on those. For five abstractions of H from silanes and germane by H or Br atoms in the gas, whose measured activation energies are 0.03 to 0.22 eV, r²SCAN+rVV10 and HSE06-D3(BJ) gave no barrier, and CCSD(T) on r²SCAN+rVV10's paths was 67% too low, so all missed our mark. The highest step of one atom's removal didn't predict the measured activation energies of eight whole etches of Si and SiO₂, and missed our mark. Three of those, all by halogens or their atoms, had a stage for which no path to a stable product was found, and the other five were off by 0.8 eV on average (about 80%). RPBE has no dispersion term, so can put a state that dispersion binds, as it does a large adsorbed molecule, far too high. The methods' agreement is therefore also counted without it."}], "members": [{"member": "Br", "note": "Its own record lists a doubt. ", "r²SCAN+rVV10": -0.71, "HSE06-D3(BJ)": -0.49, "rev-vdW-DF2": -0.79, "RPBE": 0.17, "ωB97M-V on a cluster": -0.51}, {"member": "F", "note": "Its own record lists a doubt. A search for the etchant's first reaction there has a record of its own.", "r²SCAN+rVV10": -2.66, "HSE06-D3(BJ)": -2.26, "rev-vdW-DF2": -2.98, "RPBE": -2.17}, {"member": "H", "note": "Its value was withheld. A search for the etchant's first reaction there has a record of its own."}], "agreement": {"margin": 0.03, "all methods but RPBE and ωB97M-V on a cluster": {"on_each_member's_sign": {"agree": 2, "disagree": 0}, "on_each_pair's_order": {"agree": 1, "disagree": 0}}, "all methods": {"on_each_member's_sign": {"agree": 1, "disagree": 1}, "on_each_pair's_order": {"agree": 1, "disagree": 0}}, "HSE06-D3(BJ) against r²SCAN+rVV10": {"on_each_member's_sign": {"agree": 2, "disagree": 0}, "on_each_pair's_order": {"agree": 1, "disagree": 0}, "mean_difference": 0.31, "mean_absolute_difference_as_percent_of_the_mean_size": 18.4, "mean_absolute_difference_in_changes_between_members_as_percent_of_their_mean_size": 9.2}, "rev-vdW-DF2 against r²SCAN+rVV10": {"on_each_member's_sign": {"agree": 2, "disagree": 0}, "on_each_pair's_order": {"agree": 1, "disagree": 0}, "mean_difference": -0.2, "mean_absolute_difference_as_percent_of_the_mean_size": 11.9, "mean_absolute_difference_in_changes_between_members_as_percent_of_their_mean_size": 12.3}, "RPBE against r²SCAN+rVV10": {"on_each_member's_sign": {"agree": 1, "disagree": 1}, "on_each_pair's_order": {"agree": 1, "disagree": 0}, "mean_difference": 0.685, "mean_absolute_difference_as_percent_of_the_mean_size": 40.7, "mean_absolute_difference_in_changes_between_members_as_percent_of_their_mean_size": 20.0}}}]}